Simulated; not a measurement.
{"fragment": "CH2C(CH2)NH2", "formula": "C3H6N", "covered_by": "Si*, 18 in the cell, or 15.6 a nm²", "face": "NiSi₂(111)", "about": "Part of a network of reactions for the thermal atomic layer deposition of NiSi2 on itself. The slab was cut from the crystal at rev-vdW-DF2's lattice (a = 5.437 Å), and is 10.9 Å thick, with its lowest 50% of atoms held and Si outermost. In rev-vdW-DF2 it had the lowest surface energy of 18 endings of 9 low-index faces that aren't polar, each in its smallest cell, at chemical potentials midway between those of the film's equilibria with its two neighbouring solids. In rev-vdW-DF2's tests of this slab with Cl, CO and an adatom, a finer k-mesh than the energies' moved an energy of adsorption by up to 0.02 eV (2.5%), a wider cell (where the site was the same) by 0.009 eV (1.1%), and more held layers by 0.01 eV (1.2%), where the percentages are of those energies' mean size.", "method": "Plane-wave PAW DFT in our DFT code. rev-vdW-DF2 made the structures and vibrations, from starts that learned potentials proposed, and r²SCAN+rVV10, optB88-vdW and RPBE are single points on those structures. optB88-vdW is close kin to rev-vdW-DF2, so their agreement shows little. RPBE has no dispersion, so it binds large fragments too weakly, to the slab and to each other. A star marks what is adsorbed. Energies are electronic, with no zero-point energy unless they say so. PET-MAD ran with D3 dispersion. The slab is Ni36Si72, with its lowest 54 atoms held, in a cell of 1.15 nm² by 30 Å, with a dipole correction. Its k-mesh is 2×2 shifted for structures and 3×3 shifted for energies, which are extrapolated from a Gaussian smearing of 0.2 eV. Each energy had a search for lower electronic states. rev-vdW-DF2's also tested for a magnet, and the other methods have spin only where it found one. In a bond or a structure the slab's atoms are marked (s) and the layer's (l), and z is from the slab's highest atom under the layer alone. Atoms count as bonded within 1.22 times the sum of their covalent radii plus 0.1 Å, and hollows of different stacking aren't told apart. Wavenumbers are with the slab held still, so by the reduced mass the stretch of a bond to one of its atoms is too low, by up to about half where that atom is much the lighter. The layer is held still too, so the stretch of a heavy atom's bond to one of its light atoms can be several times too low. The layer serves as the surface. Its atoms stay near their places in the lowest arrangement found in which all touch the slab, and none of the slab's moves by over about 1.8 Å. Each energy is taken against that layer alone. Whatever the equation names is added to the whole layer. Whether such a layer would form, or last at a process's temperature, isn't tested here.", "the_layer_alone_in_rev-vdW-DF2": {"copies_by_their_bonds": {"Si to 1 Ni and 3 Si": 9, "Si to 1 Si": 9}, "contacts_of_bonding_length_between_copies": {"Si–Si": 27}}, "known_errors": ["Against 9 binding energies of H, O and small molecules on Ru, Rh and Ir, derived from measurements, the mean absolute error was 0.33 eV (29% of the mean size) in rev-vdW-DF2, 0.49 (43%) in r²SCAN+rVV10, 0.33 (29%) in optB88-vdW and 0.29 (25%) in RPBE. In rev-vdW-DF2, all of them were too strong. RPBE's error is mostly that of NH₃ and two alkanes, which it binds too weakly or not at all. In rev-vdW-DF2, 7 differences between them of over 0.2 eV (0.61 on average) were 25% off, and 100% had the right sign. So rev-vdW-DF2 missed our pass mark (0.2 eV and 25%, with differences under 50% off and 85% right in sign). Trends between faces are barely tested. No measured case had a halogen, a precursor or a large ligand, or was on Mo or a compound.", "That check is of clean faces. Among spectators only two values were checked, water's binding among O on Ru and CO's barrier to burning among O on Rh (with 0.44 of a layer, against the measured 0.5), and the mean absolute error was 0.18 eV (20% of the mean size) in rev-vdW-DF2, 0.33 (37%) in r²SCAN+rVV10, 0.18 (21%) in optB88-vdW and 0.27 (30%) in RPBE. These are too few for a pass.", "A lower arrangement may exist. A fragment that is no step's reactant has seldom had such a start.", "Of 161 random states and tops on covered faces, a search twice as long from another seed found one lower by over 0.1 eV for 29 (18%), by 1.12 eV at most, and only a higher one for 25. It found one for 1 of the 2 that had none.", "In 14 random cases with no spin in the narrower cells, VASP's r²SCAN+rVV10 gave the saddles' heights over their two ends within 0.008 eV of this program's on average (1.0% of their mean size), and 0.04 eV at worst."], "search": "The learned potential PET-MAD relaxed 112 starts, and then 64 changes to the lowest. Another learned potential relaxed the lowest again, with more starts. DFT relaxed 5 of the proposed structures.", "reaction": "3 CH4(g) + NH3(g) → CH2C(CH2)NH2* + 4.5 H2(g)", "its_energy_eV": {"covered": {"r²SCAN+rVV10": 2.2, "optB88-vdW": 1.58, "RPBE": 3.25, "signs": "agree"}, "clean": {"rev-vdW-DF2": 2.12, "r²SCAN+rVV10": 2.31, "optB88-vdW": 2.08, "RPBE": 3.39}}, "rise_from_the_clean_face_eV": {"r²SCAN+rVV10": -0.11, "optB88-vdW": -0.5, "RPBE": -0.14, "signs": "agree"}, "in_rev-vdW-DF2": {"bonded": "C to 1 Si (×2)", "bonded_on_the_clean_face": "C to 1 Si (×2)", "bonds_to_the_slab_Å": {"C1–Si(l)": [2.01], "C5–Si(l)": [2.01]}, "own_bonds_Å": {"C1–C4": 1.47, "C4–C5": 1.47, "C4–N8": 1.33}, "bader_charge_e": -0.65, "bader_charges_e": {"C1": -0.51, "C4": 0.53, "C5": -0.51, "N8": -1.14}, "work_function_eV": {"the_layer_alone": 4.77, "with_it": 3.43}, "structure_Å": "C1 0.00 0.00 4.95; H2 0.86 -0.56 5.33; H3 -0.06 0.97 5.46; C4 -1.25 -0.77 5.06; C5 -1.29 -2.23 4.95; H6 -2.16 -2.66 5.46; H7 -0.37 -2.69 5.33; N8 -2.40 -0.10 5.12; H9 -2.43 0.91 4.96; H10 -3.29 -0.58 4.96; Si(l) 0.37 0.40 3.01; Si(l) -1.44 -2.75 3.01"}, "doubts": ["Some of these results are doubtful; see the notes after them."], "notes_on_the_results": {"doubts": ["CH2C(CH2)NH2* moves an atom of the slab or the layer by 1.35 Å, so it doesn't simply lie on the face as that was cut."]}, "run_times": ["a search for a fragment's layers with the learned potential PET-MAD (129 atoms): 3,088 s on 16 vCPUs (AMD EPYC).", "anneals by molecular dynamics, and relaxations with a learned potential, and not DFT (126 atoms): 99 s on one shared H100.", "relaxations with a learned potential, and not DFT, 2 runs (126 to 136 atoms): 1 to 28 s each on one shared H100.", "rev-vdW-DF2 relaxation of a slab in our DFT code, 7 runs (126 to 136 atoms): 89 to 520 s each on 16 vCPUs (AMD EPYC, Intel Xeon).", "rev-vdW-DF2 single point on a slab in our DFT code, with a search for lower electronic states, 4 runs (126 to 136 atoms): 62 to 525 s each on 16 vCPUs (AMD EPYC, Intel Xeon).", "a search for a fragment's poses with the learned potential PET-MAD (136 atoms): 1,089 s on 16 vCPUs (AMD EPYC).", "r²SCAN+rVV10 single point on a slab in our DFT code, with a search for lower electronic states, 2 runs (126 to 136 atoms): 265 to 443 s each on 16 vCPUs (AMD EPYC, Intel Xeon).", "optB88-vdW single point on a slab in our DFT code, with a search for lower electronic states, 2 runs (126 to 136 atoms): 70 to 143 s each on 16 vCPUs (AMD EPYC, Intel Xeon).", "RPBE single point on a slab in our DFT code, with a search for lower electronic states, 2 runs (126 to 136 atoms): 53 to 150 s each on 16 vCPUs (AMD EPYC, Intel Xeon).", "rev-vdW-DF2 force constants of an adsorbate by finite differences in our DFT code, 2 runs (136 atoms): 639 to 774 s each on 16 vCPUs (AMD EPYC)."]}